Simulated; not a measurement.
{"formula": "Mg2MnSbO6", "space_group": "P1", "property": "lattice thermal conductivity", "of": {"temperature_K": 600}, "method": {"name": "the phonons' Boltzmann equation with three-phonon, four-phonon and isotope scattering but none by spins, and wave-like tunnelling between branches, on forces from r²SCAN+U", "program": "The DFT code, phono3py 4.13 and FourPhonon 1.3, with our own scripts for the force constants", "known_error": "In our test of r²SCAN near 300 K on 44 crystals that are bonded in three dimensions, it lay typically 13% above single crystals' measured values and 50% above polycrystals', and one in ten was off by a factor of 2. None of those was a metal or a magnet, or held hydrogen."}, "notes": ["The crystal is taken as perfectly ordered, and any mixing of its elements on one kind of site, as in a solid solution, would usually lower the conductivity, and greatly if their masses differ widely.", "The conductivity is a mean over directions, for the perfect lattice as it is at 0 K, whether or not that survives to this temperature.", "The force constants were fitted to the forces in 142 randomly displaced supercells, with Born charges found by perturbation theory with PBEsol+U, on the crystal as relaxed in that, with a U of 3.9 eV on Mn.", "The forces are those of the antiferromagnetic state that was calculated, at 0 K. Heat that the spins carry is left out, and so is their scattering of phonons. That scattering would lower the lattice's part, above all where the spins are disordered. In our test at 300 K, MnF₂, MnO and MnTe, and NiO and Fe₂O₃ with a U, came out at 0.7 to 1.4 times their measured conductivities, but Cr₂O₃ at 3.4 times.", "The strongest bonds set the cubic forces' share, which says little of a loosely held atom.", "The carriers' medians are weighted by the heat that each mode carries, and that of the free path needn't be the product of the other two. These medians follow whichever modes still carry the heat, so more scattering can raise them.", "Branches are counted from the lowest at each wavevector.", "The phonons' mesh has 891 wavevectors, and a listed mode's share of the heat is that of all its equivalent wavevectors together. The modes nearest Γ also stand for the longer waves that the mesh misses, so their shares, and those of the lowest frequencies, depend on the mesh.", "Tunnelling between branches is in the conductivity, and is left out of the shares of the heat and of the medians.", "An element's sites are numbered in the order in which the structure lists them.", "The heat capacity and the diffusivity too are the vibrations' alone.", "Wavevectors q are in the reciprocal axes of the conventional cell.", "The values leave out spin–orbit coupling.", "The remaining notes are on the crystal's structure and ground state.", "In our tests on oxides, the gap in r²SCAN with a U missed measured ones by 0.5 eV on average, and was about as often too wide as too narrow.", "r²SCAN+U can choose the wrong magnetic order, or give one to a crystal that really has none."], "caution": "The crystal's structure or ground state is in some doubt; see the notes after the results.", "structure": {"cell": {"a": 5.055, "b": 5.168, "c": 5.387, "alpha": 62.7, "beta": 89.8, "gamma": 61.85}, "sites": [["Mg", "1a", 0, 0, 0], ["Mg", "1a", 0.489, 0.0121, 0.4915], ["Mn", "1a", 0.2791, 0.4364, 0.8679], ["Sb", "1a", 0.7853, 0.427, 0.3775], ["O", "1a", 0.0717, 0.2542, 0.1622], ["O", "1a", 0.1757, 0.2538, 0.6681], ["O", "1a", 0.4016, 0.5271, 0.1578], ["O", "1a", 0.5609, 0.5343, 0.6638], ["O", "1a", 0.6958, 0.8909, 0.1874], ["O", "1a", 0.8801, 0.9565, 0.654]], "relaxed_in": "r²SCAN+U (U = 1.7 eV on Mn)", "starting_structure": "a calculated one from the Alexandria database"}, "values": {"conductivity_W_per_m_K": 5.4, "conductivity_by_axis_W_per_m_K": {"a": 5.7, "b": 5.4, "c": 6.0}, "principal_conductivities_W_per_m_K": [4.3, 5.8, 6.0], "isotopically_pure_conductivity_W_per_m_K": 5.4, "conductivity_in_100_nm_grains_W_per_m_K": 4.1, "conductivity_by_axis_within_one_100_nm_grain_W_per_m_K": {"a": 4.3, "b": 4.1, "c": 4.5}, "frequency_below_which_heat_is_carried_in_100_nm_grains_cm-1": {"50%": 103, "90%": 298}, "percent_of_heat_by_the_lowest_three_branches_in_100_nm_grains": 81, "lattice_thermal_diffusivity_mm2_per_s": 1.5, "isochoric_heat_capacity_MJ_per_m3_K": 3.59, "heat_carriers": {"median_free_path_nm": 23, "median_speed_km_per_s": 4.1, "median_lifetime_ps": 4.7, "percent_of_heat_capacity_that_carries_half_the_heat": 0.62}, "frequency_below_which_heat_is_carried_cm-1": {"50%": 85, "90%": 238}, "percent_of_heat_by_frequency_cm-1": {"0 to 50": 17, "50 to 100": 42, "100 to 150": 24, "150 to 200": 4, "200 to 250": 2, "250 to 300": 2, "300 to 350": 2, "over 350": 5}, "percent_of_heat_by_branch": {"1": 26, "2": 33, "3": 28, "4": 1, "5": 1, "6": 1, "7 to 30": 10}, "modes_that_carry_the_most_heat": [{"branch": 3, "at": "q = (0, 0, 1/9)", "equivalent_wavevectors": 2, "frequency_cm-1": 60, "speed_km_per_s": 7.4, "lifetime_ps": 22, "percent_of_heat": 4.0}, {"branch": 3, "at": "q = (1/11, 1/9, 0)", "equivalent_wavevectors": 2, "frequency_cm-1": 66, "speed_km_per_s": 7.7, "lifetime_ps": 13, "percent_of_heat": 2.7}, {"branch": 1, "at": "q = (1/11, 0, −1/9)", "equivalent_wavevectors": 2, "frequency_cm-1": 38, "speed_km_per_s": 4.2, "lifetime_ps": 43, "percent_of_heat": 2.4}, {"branch": 3, "at": "q = (1/11, 0, 0)", "equivalent_wavevectors": 2, "frequency_cm-1": 53, "speed_km_per_s": 7.3, "lifetime_ps": 14, "percent_of_heat": 2.3}, {"branch": 3, "at": "q = (0, 1/9, 1/9)", "equivalent_wavevectors": 2, "frequency_cm-1": 67, "speed_km_per_s": 7.5, "lifetime_ps": 10, "percent_of_heat": 2.0}, {"branch": 2, "at": "q = (1/11, 1/9, 1/9)", "equivalent_wavevectors": 2, "frequency_cm-1": 42, "speed_km_per_s": 4.4, "lifetime_ps": 29, "percent_of_heat": 1.8}, {"branch": 1, "at": "q = (0, 1/9, 0)", "equivalent_wavevectors": 2, "frequency_cm-1": 39, "speed_km_per_s": 4.1, "lifetime_ps": 30, "percent_of_heat": 1.6}, {"branch": 1, "at": "q = (1/11, 1/9, 1/9)", "equivalent_wavevectors": 2, "frequency_cm-1": 38, "speed_km_per_s": 4.1, "lifetime_ps": 26, "percent_of_heat": 1.4}], "heat_capacity_weighted_anharmonic_linewidth_percent_of_frequency": 2.8, "cubic_forces_at_classical_thermal_displacements_percent_of_harmonic": 20, "four_phonon_percent_of_heat_carrying_phonons_scattering": 8, "tunnelling_percent_of_conductivity": 11}, "ground_state": {"method": "r²SCAN+U", "program": "dft", "energy_above_hull_meV_per_atom": 30, "magnetic_order": "antiferromagnetic"}, "notes_on_the_results": {"notes": ["The direction of the lowest principal value lies 18° from the normal to a and c.", "The conductivity would be 8% higher without four-phonon scattering, and unchanged in the relaxation-time approximation.", "Our own correction for the longest sound waves, which phono3py's mesh samples poorly, gives 14% of the conductivity.", "The grains' walls are taken to scatter every phonon. The conductivity in grains includes 0.59 W/(m K) of tunnelling, which was calculated again with the walls' scattering added to the modes' widths. The values by axis within one grain include tunnelling.", "Tunnelling isn't calculated again for the mean values without four-phonon scattering and with one isotope of each element, but is held at 0.59 W/(m K).", "By the fitted force constants, the lowest optical mode at Γ is 189 cm⁻¹, with 38% of its kinetic energy on Mg (20% on Mg1 and 18% on Mg2), 25% on O (15% on O4), 23% on Mn and 14% on Sb; and the lowest mode of the waves that double the cell, at q = (0, 0, 1/2), is 120 cm⁻¹, with 57% of its kinetic energy on Sb, 27% on O and 15% on Mg (11% on Mg2). A mode can be low because its atoms are heavy, so these shares needn't show which atom is held most loosely.", "A separate calculation of its harmonic spectrum, by frozen waves, found no imaginary mode at its own wavevectors.", "The remaining notes are on the crystal's structure and ground state.", "Learned potentials relaxed some other structures of this formula and put them higher, and DFT didn't calculate them, so one may still be lower."]}, "run_times": {"this_property": ["Drawing of randomly displaced supercells: 8 s on 4 vCPUs (Intel Xeon).", "r²SCAN+U single point, 9 runs (spin-polarised): from 4 s (80 atoms, 2×2×2 k-mesh) to 6 s (100 atoms, 18 k-points) on one H100 GPU, summing to 40 s.", "r²SCAN+U single point, 70 runs (spin-polarised): from 39 s (60 atoms, 2×2×2 k-mesh) to 6.5 min (100 atoms, 8 k-points) on 4 vCPUs, summing to 2.9 h.", "r²SCAN+U single point, 67 runs (spin-polarised): from 12 s (60 atoms, 2×2×2 k-mesh) to 92 s (100 atoms, 2×2×2 k-mesh) on 16 vCPUs, summing to 44 min.", "PBEsol+U single point, 3 runs (20 atoms, spin-polarised): from 11 s (24 k-points, light settings) to 18 s (60 k-points) on 4 vCPUs, summing to 41 s.", "PBEsol+U single point, 2 runs (20 atoms, spin-polarised): 14 s (60 k-points) and 25 s (196 k-points) on 16 vCPUs.", "PBEsol+U search for the lowest filling of the orbitals, 2 runs (20 atoms, 18 k-points, spin-polarised, light settings): 9 to 19 s each on 4 vCPUs (Intel Xeon).", "PBEsol+U relaxation (20 atoms, 60 k-points, spin-polarised, 7 steps): 87 s on 4 vCPUs (AMD EPYC).", "PBEsol+U single point with band energies (20 atoms, 196 k-points, bands at 134 k-points, spin-polarised): 2.0 min on 4 vCPUs (AMD EPYC 9R45).", "PBEsol+U single point with band energies (20 atoms, 196 k-points, bands at 22 k-points, spin-polarised): 4 s on one H100 GPU.", "PBEsol+U DFPT permittivity and Born charges with their ground state (20 atoms, 108 k-points, 144-point k-mesh for the field's response in a reduced basis, spin-polarised): 2.7 min on one H100 GPU.", "phono3py and FourPhonon, phonon Boltzmann transport with three-phonon scattering and randomly sampled four-phonon processes, after a fit of force constants to given forces (10 atoms, 891 three-phonon q-points): 13 min on 16 vCPUs (AMD EPYC).", "Together these used 28 vCPU-hours and 3.4 min of an H100."]}}